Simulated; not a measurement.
{"formula": "InAs", "space_group": "F-43m", "property": "a dopant's or impurity's charge states, levels and formation energy", "of": {"defect": "B on In's site"}, "series": ["Guests on In's site in InAs (F-43m)", "B on In's site in different crystals"], "results": {"r²SCAN+rVV10": {"method": {"name": "r²SCAN+rVV10 supercell at one k-point, searched from several starting structures in PBEsol, corrected for its size, and set against HSE06's band edges, with the energies of the states that are stable or nearly so from a larger supercell of 128 atoms at four k-points", "program": "VASP 6.6.1 for the supercells and the alignment of the band edges, and our DFT code for the host's permittivities, gap in HSE06 and competing phases, with our own scripts for the search, the relaxations and the size correction", "known_error": "As it's run here, against 16 measured levels of s and p elements on a site (12 in Si or Ge), this method was 0.09 eV off on average, or 7% of the gap (34% at worst), where guessing mid-gap is 31% off. That passed our mark. It gave no value for 2 more. For impurities of all sorts it missed our pass mark in Ge, since it lacked over a fifth of the levels and it often mistook the change from one guest to another: 29 levels were 24% of the gap off on average, and mostly too high. The tests of the method as it's run here weren't blind: the calculation, and our rules for which values count, were refined after results on those cases had been seen, though nothing was fitted to them. Formation energies were checked only for 8 interstitial 3d metals in Si, and were 0.43 eV (16%) from measured ones on average, and mostly too low.", "formation_energies": "They are VASP's, all raised by 0.03 eV, which is our DFT code's difference from it on single points at a charge of 0, each with its own elements. That is because VASP's PAW files here are lighter."}, "values": {"host_band_gap_in_HSE06_eV": 0.43, "stable_charges": [0], "transition_levels": [], "formation_energy_with_fermi_level_at_valence_band_top_eV": {"0": 1.65}, "formation_energy_with_fermi_level_in_mid_gap_eV": 1.65, "growth_for_these_energies": {"favours_the_defect": "most", "chemical_potentials_from_elements_at_0_K_eV": {"B": -0.24, "In": -0.72}, "in_equilibrium_with": ["elemental As", "solid B₆As from the Materials Project"]}}, "bader_charges": {"method": "Bader's partition of r²SCAN+rVV10's density in our DFT code, on VASP's structures and spins, in units of e. They are usually much smaller than formal charges.", "by_the_cell's_charge": {"0": {"guest": 0.24, "atom_that_it_replaces": 0.84, "nearest_neighbours": [{"element": "As", "count": 4, "mean_charge": -0.64, "in_the_perfect_crystal": -0.84}]}}}, "second_code": {"method": "Our DFT code repeated the stable states in r²SCAN+rVV10 as single points on VASP's structures and spins, with its own PAW files and its own energies of the elements. It then searched each for a lower electronic state, with the spin free and the atoms held. The structures, the band edges, any change in a larger supercell and any hydrogen-like estimate are taken from the first calculation, so those aren't checked.", "formation_energy_from_the_elements_in_mid_gap": {"VASP_eV": 2.1, "dft_eV": 2.13, "difference_as_percent": 1.2}, "search_by_charge": {"0": "It found no state more than 0.05 eV lower."}}}, "HSE06": {"method": {"name": "HSE06 supercell at one k-point, with the atoms relaxed from where r²SCAN+rVV10 left them after a search in PBEsol, and corrected for its size, with r²SCAN+rVV10's changes of energy in a larger supercell of 128 atoms at four k-points", "program": "Our DFT code, after the semilocal runs in VASP 6.6.1, with our own scripts for the search, the relaxations and the size correction", "known_error": "As it's run here, against 18 measured levels of s and p elements on a site (13 in Si or Ge), this method was 0.08 eV off on average, or 9% of the gap (36% at worst), and mostly too high, where guessing mid-gap is 32% off. That passed our mark. For impurities of all sorts it missed our pass mark in Ge, since it lacked over a fifth of the levels and it often mistook the change from one guest to another: 30 levels were 24% of the gap off on average, and mostly too high. The tests of the method as it's run here weren't blind: the calculation, and our rules for which values count, were refined after results on those cases had been seen, though nothing was fitted to them."}, "values": {"host_band_gap_eV": 0.43, "stable_charges": [0], "transition_levels": []}}, "DD-RSH-CAM": {"method": {"name": "DD-RSH-CAM supercell at one k-point, with the atoms relaxed from where r²SCAN+rVV10 left them after a search in PBEsol, and corrected for its size, with r²SCAN+rVV10's changes of energy in a larger supercell of 128 atoms at four k-points", "program": "Our DFT code, after the semilocal runs in VASP 6.6.1, with our own scripts for the search, the relaxations and the size correction", "known_error": "As it's run here, against 16 measured levels of s and p elements on a site (13 in Si or Ge), this method was 0.10 eV off on average, or 10% of the gap (42% at worst), and mostly too high, where guessing mid-gap is 31% off. That passed our mark. It gave no value for 2 more. For impurities of all sorts it missed our pass mark in Ge, since it lacked over a fifth of the levels and it often mistook the change from one guest to another: 30 levels were 23% of the gap off on average, and mostly too high. The tests of the method as it's run here weren't blind: the calculation, and our rules for which values count, were refined after results on those cases had been seen, though nothing was fitted to them."}, "values": {"host_band_gap_eV": 0.53, "stable_charges": [0], "transition_levels": []}}}, "agreement": "The functionals r²SCAN+rVV10, HSE06 and DD-RSH-CAM agree that this defect stays neutral, with no donor or acceptor level. These results aren't independent: the hybrids start from r²SCAN+rVV10's structures and spins, or from each other's, and try no other charge, and r²SCAN+rVV10 takes HSE06's band edges.", "formation_energy_from_the_elements_in_mid_gap": {"about": "The guest comes from its element at 0 K, and any atom that it replaces returns to its own, so no compound limits their chemical potentials. The Fermi level is in the middle of HSE06's gap, and each method has its own lowest charge there. The elements have r²SCAN's structures and magnetic orders in each method, but for weak moments and moves worth under 0.05 eV, and any change that r²SCAN found in a larger supercell is added in each. Unless it's noted otherwise, the r²SCAN and rev-vdW-DF2 values are VASP's, shifted by our DFT code's difference from it on single points in r²SCAN. The HSE06 value comes from the same code and supercells as its levels, with no dispersion forces. The rev-vdW-DF2 value comes from single points in VASP on r²SCAN's structures and spins, at each charge within 0.5 eV of the lowest in r²SCAN. HSE06's and rev-vdW-DF2's formation energies haven't been checked against measurements.", "r²SCAN+rVV10": {"program": "VASP, shifted towards our DFT code", "charge": 0, "energy_eV": 2.13}, "HSE06": {"program": "our DFT code", "charge": 0, "energy_eV": 2.08, "by_charge_with_fermi_level_at_valence_band_top_eV": {"0": 2.08}}, "rev-vdW-DF2": {"program": "VASP, shifted towards our DFT code", "charge": 0, "energy_eV": 1.45}, "agreement": {"on_the_sign": "they agree", "spread_eV": 0.68, "spread_as_percent_of_the_mean_size": 36}}, "explaining_quantities": {"about": "These are for the first supercell, and the charges that came out stable, except those whose energy is only an estimate. Each functional relaxes from the last one's structure, and stops once it's predicted to gain under 8 meV more (16 in r²SCAN, after its first step), so distances may be a few hundredths of an Å off its own minimum, or still the last one's. One k-point can split bonds that should be equal, by as much as 6% for a soft centre in a narrow gap, and so a splitting of that size doesn't show a real distortion. A guest's move off its site may be false too. Orbitals are Kohn–Sham ones at the supercell's one k-point, which misses the band edges, and count from that functional's own valence-band top with no correction for the cell's charge, so they aren't transition levels. The nearest atoms needn't all be bonded.", "host_band_edges_on_r²SCAN+rVV10's_structure_with_the_mean_potentials_aligned": {"r²SCAN+rVV10": {"valence_band_top_eV": 0.0, "conduction_band_bottom_eV": 0.13}, "HSE06": {"valence_band_top_eV": -0.16, "conduction_band_bottom_eV": 0.26}}, "host_static_permittivity_in_HSE06_principal_values": [14.7, 14.7, 14.7], "r²SCAN+rVV10": {"moments_and_shares": "within VASP's atomic spheres", "nearest_atoms_of_the_replaced_atom_Å": {"As": [2.63, 2.63, 2.64, 2.64]}, "by_charge": {"0": {"no_atom_moved_in_this_functional": true, "nearest_atoms_Å": {"As": [2.19, 2.19, 2.2, 2.2]}, "guest_off_its_site_Å": 0.06, "largest_move_of_a_host_atom_Å": 0.48, "the_cell's_moment_μB": 0, "highest_filled_orbital": {"eV": -0.1, "percent_on_the_guest": 0}, "lowest_empty_orbital": {"eV": 1.19, "percent_on_the_guest": 10}}}}, "HSE06": {"moments_and_shares": "Hirshfeld's and Voronoi's, in our DFT code", "nearest_atoms_of_the_replaced_atom_Å": {"As": [2.63, 2.63, 2.64, 2.64]}, "by_charge": {"0": {"nearest_atoms_Å": {"As": [2.19, 2.19, 2.21, 2.21]}, "guest_off_its_site_Å": 0.05, "largest_move_of_a_host_atom_Å": 0.46, "the_cell's_moment_μB": 0, "highest_filled_orbital": {"eV": -0.17, "percent_on_the_guest": 1}, "lowest_empty_orbital": {"eV": 1.61, "percent_on_the_guest": 9}}}}, "DD-RSH-CAM": {"moments_and_shares": "Hirshfeld's and Voronoi's, in our DFT code", "nearest_atoms_of_the_replaced_atom_Å": {"As": [2.63, 2.63, 2.64, 2.64]}, "by_charge": {"0": {"no_atom_moved_in_this_functional": true, "nearest_atoms_Å": {"As": [2.19, 2.19, 2.2, 2.2]}, "guest_off_its_site_Å": 0.06, "largest_move_of_a_host_atom_Å": 0.48, "the_cell's_moment_μB": 0, "highest_filled_orbital": {"eV": -0.15, "percent_on_the_guest": 1}, "lowest_empty_orbital": {"eV": 1.64, "percent_on_the_guest": 9}}}}}, "structure": {"host": {"relaxed_in": "r²SCAN+rVV10", "relaxed_by": "our DFT code", "cell": {"a": 6.082}, "sites": [["In", "4a", 0, 0, 0], ["As", "4c", 0.25, 0.25, 0.25]], "starting_structure": "a measured one from the Crystallography Open Database"}, "defect_in_r²SCAN+rVV10": {"supercell_vectors_Å": [[9.123, 0.0, -9.123], [0.0, 9.123, -9.123], [9.123, 9.123, 0.0]], "the_16_nearest_atoms_from_the_guest_by_charge_Å": {"0": [["As", -1.28, -1.22, 1.29], ["As", 1.3, -1.21, -1.27], ["As", -1.24, 1.33, -1.24], ["As", 1.25, 1.32, 1.25], ["In", 0.03, -2.91, -2.97], ["In", -2.97, -2.91, 0.01], ["In", 2.99, -2.91, 0.01], ["In", 0.0, -2.91, 2.99], ["In", -2.95, 0.08, -2.96], ["In", 2.97, 0.08, 2.97], ["In", -2.96, 0.08, 2.98], ["In", 2.98, 0.08, -2.96], ["In", 0.02, 3.02, -2.95], ["In", -2.95, 3.02, 0.02], ["In", 2.96, 3.02, 0.0], ["In", 0.0, 3.02, 2.96]]}}}, "notes": {"on all the methods": ["Charges from +2 to −4 were calculated, in a supercell of 54 atoms whose images lie 12.9 Å apart. There, at one mean-value k-point, away from Γ, VASP relaxed 25 defect structures with PBEsol, and then, with r²SCAN+rVV10, the best at each charge that the defect held. A relaxation stops, often at its first step in the second functional, once it is predicted to gain under 4 meV more in the first or 8 meV in the second (16 after its first step), and that gain is counted. One that runs out of steps may have up to 50 meV left. The size correction (after Kumagai and Oba) uses a static permittivity of 14.7, from our DFT code's perturbation theory with HSE06. Of the structures in PBEsol, 4 began from random distortions, at a charge of 0. Where PBEsol left other forms near the best there, the lowest few were relaxed in r²SCAN+rVV10 too. That stage found no clearly lower state that is counted.", "An electron that might trap itself beside it wasn't sought.", "Only the nearest neighbours are listed, so longer bonds may be left out.", "Every value leaves out spin–orbit coupling, which in r²SCAN+rVV10 narrows the host's gap by 0.11 eV (80%).", "The host was relaxed with its symmetry kept. On a coarser k-mesh that both codes took, VASP's gap with the supercell's PAW files differs from our DFT code's in HSE06 by −0.006 eV (−1.5%), and in DD-RSH-CAM by −0.042 eV (−7.8%). The conduction-band bottom is set by our DFT code's gap, so depths below it from VASP's cells would change by as much against VASP's own.", "DD-RSH-CAM's share of exact exchange comes from the electronic permittivity in HSE06, since r²SCAN nearly closes the gap, and wasn't made self-consistent. Fitted to the screening in the random-phase approximation on r²SCAN's bands, its inverse range is 1.17 Å⁻¹.", "Spin–orbit coupling closes the host's gap in r²SCAN, or nearly does, and may invert its bands, so that gap's change may understate how far the edges move.", "The search can still miss a lower structure. In 91 settled defects of a random sample, twelve further random starting structures at each charge that they held lowered the least energy at some Fermi level by over 0.1 eV in 11, in r²SCAN's first supercell. The median of those falls was 0.4 eV (17% of the gap), and the largest 1.9 eV. Counting unstable charges too, 27 of 424 states fell by over 0.1 eV. This record's values include no such further random structures.", "To scale any error here, 0.1 eV is 23% of this crystal's gap in HSE06. The tests and other runs of ours that the methods' notes cite mostly used earlier builds of the programs."], "on r²SCAN+rVV10": ["Aligned by the mean electrostatic potential, HSE06's valence-band top lies 0.16 eV below r²SCAN+rVV10's, and its conduction-band bottom 0.14 eV above r²SCAN+rVV10's, whose gap is 0.13 eV with the supercell's settings. Unless it is said below, a deep level stays put while those edges move, so its depth changes by that edge's shift.", "With r²SCAN+rVV10, VASP also relaxed the states that are stable or nearly so in a larger supercell, of 128 atoms whose images lie 17.2 Å apart, and corrected them likewise. That changed their energies by −0.21 eV at 0. In that cell they and the perfect crystal were last relaxed with four k-points in place of one, which by itself changed their energies by up to 0.01 eV. The results include those changes, while the structures are the first cell's. Any other charge takes the change of the nearest one that was repeated. Counting from the valence-band top, the first cell alone gave no level in the gap. A still larger cell might move the formation energy by up to as much again, either way.", "The defect is neutral at every Fermi level, with no level in the gap.", "At a charge of 0, it has 4 As at 2.19 Å, where In had 4 As at 2.63 Å.", "With the Fermi level at the valence-band top, the formation energy is 3.19 eV at a charge of −1, 4.99 eV at −2, 7.15 eV at −3 and 9.21 eV at −4. By these runs those charges are never stable, and in a larger cell the defect may not keep them.", "The chemical potentials rest on energies at 0 K in r²SCAN+rVV10, by our DFT code, of the elements, the host and any competing phases, each relaxed within its symmetry and searched for lower magnetic states in small cells. Those phases were picked from lists of known and predicted crystals by earlier calculations and learned potentials' estimates, so one may have been missed. Unmeasured cells that seem to be only the host with a little of the guest weren't counted."], "on HSE06": ["Our DFT code then relaxed the perfect cell and five of the defect's structures in HSE06, on the same lattice but without dispersion forces. The perfect cell's atoms hardly moved. The valence-band top is the perfect cell's highest level, moved by HSE06's step from its k-point to the true top, and the gap of 0.4 eV is HSE06's by our DFT code.", "At each structure's end our DFT code searched for a lower electronic state, with the net spin free. The atoms were held in that search, so it can miss a state that is lower only once they have moved. For the states that count it found none more than 0.03 eV lower.", "With r²SCAN+rVV10, VASP also relaxed the states that are stable or nearly so in a larger supercell, of 128 atoms whose images lie 17.2 Å apart, and corrected them likewise. That changed their energies by −0.21 eV at 0. In that cell they and the perfect crystal were last relaxed with four k-points in place of one, which by itself changed their energies by up to 0.01 eV. HSE06 wasn't run in that cell, and its energies at those charges are given the same changes. Any other charge takes the change of the nearest one that was repeated.", "The defect is neutral at every Fermi level, with no level found in the gap. No positive state was found to be stable in the gap. No negative state was found to be stable in the gap.", "Counting from the valence-band top, the study from r²SCAN+rVV10's energies, in the same gap, has no level in the gap.", "At a charge of 0, it has 4 As at 2.20 Å, where In had 4 As at 2.63 Å.", "The defect's own relaxation in HSE06 gained 0.01 eV at 0, 0.00 eV at −1, 0.01 eV at −2, 0.01 eV at −3 and 0.01 eV at −4."], "on DD-RSH-CAM": ["Our DFT code then relaxed the perfect cell and five of the defect's structures in DD-RSH-CAM, on the same lattice but without dispersion forces. The perfect cell's atoms hardly moved. The valence-band top is the perfect cell's highest level, moved by DD-RSH-CAM's step from its k-point to the true top, and the gap of 0.5 eV is DD-RSH-CAM's by our DFT code. DD-RSH-CAM's share of exact exchange falls from 100% at short range to 8% at long range, which is the inverse of the crystal's electronic permittivity, and is half way between at 0.4 Å.", "At each structure's end our DFT code searched for a lower electronic state, with the net spin free. The atoms were held in that search, so it can miss a state that is lower only once they have moved. For the states that count it found none more than 0.03 eV lower.", "With r²SCAN+rVV10, VASP also relaxed the states that are stable or nearly so in a larger supercell, of 128 atoms whose images lie 17.2 Å apart, and corrected them likewise. That changed their energies by −0.21 eV at 0. In that cell they and the perfect crystal were last relaxed with four k-points in place of one, which by itself changed their energies by up to 0.01 eV. DD-RSH-CAM wasn't run in that cell, and its energies at those charges are given the same changes. Any other charge takes the change of the nearest one that was repeated.", "The defect is neutral at every Fermi level, with no level found in the gap. No positive state was found to be stable in the gap. No negative state was found to be stable in the gap.", "Counting from the valence-band top, the study from r²SCAN+rVV10's energies, in HSE06's gap of 0.4 eV, has no level in the gap.", "At a charge of 0, it has 4 As at 2.19 Å, where In had 4 As at 2.63 Å.", "The defect's own relaxation in DD-RSH-CAM gained 0.00 eV at 0, 0.00 eV at −1, 0.01 eV at −2, 0.00 eV at −3 and 0.01 eV at −4."]}, "run_times": ["HSE06 single point, with a search for lower states, in our DFT code (54 atoms): 11 s on one H200.", "HSE06 relaxation, with a search for lower states, in our DFT code, 6 runs (54 atoms): 10 to 34 s each on one H200.", "HSE06 band edges of the host in our DFT code (2 atoms): 5 s on 16 vCPUs (AMD EPYC).", "DD-RSH-CAM single point, with a search for lower states, in our DFT code (54 atoms): 23 s on one H200.", "DD-RSH-CAM relaxation, with a search for lower states, in our DFT code, 6 runs (54 atoms): 12 to 47 s each on one H200.", "DD-RSH-CAM band edges of the host in our DFT code (2 atoms): 8 s on 16 vCPUs (AMD EPYC).", "HSE06 single point of a reference in our DFT code, 2 runs (1 to 12 atoms): 15 to 18 s each on 8 vCPUs (AMD EPYC).", "r²SCAN+rVV10 single point, with a search for lower states, in our DFT code, 2 runs (54 atoms): 46 to 125 s each on 8 vCPUs (AMD EPYC, Intel Xeon).", "r²SCAN+rVV10 single point of a reference in our DFT code, 2 runs (1 to 12 atoms): 3 to 4 s each on 8 vCPUs (AMD EPYC)."]}